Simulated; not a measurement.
{"formula": "La2Ir4ZnSn3", "space_group": "P-4m2", "property": "Mössbauer parameters", "of": {"nucleus": "119Sn"}, "method": {"name": "r²SCAN", "program": "dft", "known_error": "In our tests its isomer shifts missed 27 measured ones by 0.12 mm/s on average, and its splittings were typically a quarter off, and too large for tin(II)."}, "notes": ["The parameters are for atoms at rest. Velocities are for the γ ray of 23.87 keV. The splitting has the sign of eQVzz, for the excited level's tabulated quadrupole moment Q of −132 mb (Stone, IAEA, INDC(NDS)-0833, 2021). A site's number counts its element's sites in the structure's order.", "The isomer shift is against CaSnO₃ or SnO₂, from the density at the nucleus by a straight line that is fitted to the measured shifts of 27 sites. How well it ranks similar crystals hasn't been tested.", "Spin–orbit coupling is left out, which can move the gradients at and beside Ir and Sn. In our tests it moved some heavy elements' by next to nothing, and Bi's in Bi₂Se₃ by over half."], "values": {"sites": {"Sn1": {"isomer_shift_mm_per_s": 1.6, "quadrupole_splitting_mm_per_s": 0.51, "Vzz_1e21_V_per_m2": -6.1, "asymmetry": 0, "Vzz_axis": "along c"}, "Sn2": {"isomer_shift_mm_per_s": 1.49, "quadrupole_splitting_mm_per_s": 0.56, "Vzz_1e21_V_per_m2": -6.79, "asymmetry": 0.05, "Vzz_axis": "along c (towards a neighbouring Ir)"}}, "mean_isomer_shift_mm_per_s": 1.53}, "structure": {"cell": {"a": 4.395, "c": 10.979}, "sites": [["La", "2g", 0, 0.5, 0.2548], ["Ir", "1a", 0, 0, 0], ["Ir", "1b", 0.5, 0.5, 0], ["Ir", "2g", 0, 0.5, 0.6314], ["Zn", "1c", 0.5, 0.5, 0.5], ["Sn", "1d", 0, 0, 0.5], ["Sn", "2g", 0, 0.5, 0.8692]], "relaxed_in": "r²SCAN", "starting_structure": "a calculated one from the Alexandria database"}, "ground_state": {"method": "r²SCAN", "program": "dft", "energy_above_hull_meV_per_atom": 30, "magnetic_order": "none"}, "notes_on_the_results": {"notes": ["By Löwdin's projections, Sn1's valence shell holds 1.41 s and 2.97 p electrons, of which the p orbital along the axis of Vzz holds 0.98 electrons, and the two across it 0.99 each on average; Sn2's valence shell holds 1.34 s and 2.87 p electrons, of which the p orbital along the axis of Vzz holds 0.98 electrons, and the two across it 0.94 each on average. These counts move charge from anions to cations, so they compare only between sites with like neighbours, and to about 0.03 electron. In our tests an imbalance of under 0.2 electron followed the gradient poorly. In a few test crystals an s electron was worth about +3.6 mm/s of shift, and a p electron −0.4."]}, "run_times": {"this_property": ["r²SCAN single point with electric field gradients (10 atoms, 1,960 k-points): 31 s on 16 vCPUs (AMD EPYC).", "r²SCAN single point with electric field gradients (10 atoms, 800 k-points): 68 s on 4 vCPUs (AMD EPYC).", "r²SCAN single point (10 atoms, 384 k-points): 51 s on 4 vCPUs (AMD EPYC).", "Together these used 16 vCPU-minutes."]}}